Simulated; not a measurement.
{"formula": "Sr4Pt3Ag", "space_group": "Pmm2", "property": "optical response and colour of a metal", "method": {"name": "r²SCAN", "program": "dft", "known_error": "In our tests on 21 metals, its reflectance near 633 nm missed the measured one by 4 percentage points in the median, but by 19 to 28 in copper, TiN and AuAl₂, and in an earlier test by 38 in VN."}, "notes": ["The spectrum is that of independent particles, without local fields or spin–orbit coupling. The free electrons' damping isn't calculated, but taken as 0.1 eV. The transitions between bands are smeared by 0.1 eV, and their lifetimes, which would smooth peaks and dips, are left out.", "A reflectance is a flat surface's at normal incidence, and the colour is that of its mirror reflection in daylight. They and ε are means over polarisations. The film is free-standing and has that mean ε, and the sunlight is AM1.5G. The sphere is far smaller than the wavelength, and a value for a range is a mean over photon energy.", "The lowest plasmon is taken as the first energy at which ε₁ rises through zero with an ε₂ under 2, or under 5 if that zero is sharp. The strongest peak of energy loss can lie far higher."], "structure": {"cell": {"a": 4.248, "b": 4.559, "c": 11.3}, "sites": [["Sr", "1a", 0, 0, 0], ["Sr", "1b", 0, 0.5, 0.2947], ["Sr", "1c", 0.5, 0, 0.5064], ["Sr", "1d", 0.5, 0.5, 0.7718], ["Pt", "1a", 0, 0, 0.719], ["Pt", "1b", 0, 0.5, 0.5691], ["Pt", "1c", 0.5, 0, 0.2165], ["Ag", "1d", 0.5, 0.5, 0.0757]], "relaxed_in": "r²SCAN", "starting_structure": "a calculated one from the Alexandria database"}, "values": {"unscreened_plasma_energy_of_free_electrons_eV": 3.28, "least_unscreened_plasma_energy_over_polarisations_eV": 2.56, "polarisation_of_plasmon_and_onset": "along b", "lowest_plasmon_eV": 6.66, "interband_onset_eV": null, "reflectance_percent": {"450 nm": 45, "550 nm": 42, "633 nm": 45, "650 nm": 46}, "permittivity_at_633_nm": {"ε1": 1.8, "ε2": 14}, "interband_ε2": {"0.5 eV": 11, "0.75 eV": 8.3, "1 eV": 13, "1.25 eV": 17, "1.5 eV": 15, "2 eV": 13, "3 eV": 9.4, "5 eV": 4.3}, "colour_CIELAB": {"L*": 71, "a*": 3, "b*": -2, "C*": 3}, "sunlight_absorbed_by_an_opaque_piece_percent": 55, "daylight_through_a_10_nm_film_percent": 35, "width_of_hyperbolic_range_eV": 0.0, "absorption_of_a_small_sphere_in_water_um2_per_um3": {"400 to 700 nm": 18, "700 to 1350 nm": 6.7}, "mean_interband_ε2_from_800_to_2500_nm": 12}, "ground_state": {"method": "r²SCAN", "program": "dft", "energy_above_hull_meV_per_atom": 13, "magnetic_order": "none"}, "notes_on_the_results": {"notes": ["The free electrons' plasma energy is 3.28 eV (3.3 along a, 3.8 along b and 2.6 along c). The plasmon is given for light polarised along b, where the crystal conducts best. That polarisation's ε₁ first rises through zero at 0.80 eV, but with an ε₂ of 16 that is too damped to count as a plasmon. The lowest zero that is sharp, or has little loss, is the plasmon at 6.66 eV. By axis, the lowest plasmons are: none under 8 eV (a zero at 0.83 eV is too damped) along a, 6.66 eV (a zero at 0.80 eV is too damped) along b and 7.62 eV (a zero at 0.68 eV is too damped) along c.", "Up to 8 eV, the mean ε₂ of the transitions between bands has a local peak of 17 at 1.3 eV. For light polarised along b, the ε₂ of the transitions between bands is already over 1 at 0.3 eV, the lowest energy that is looked at, so no onset is given. A clear window, in which it stays under 1 just above the plasmon, is looked for only where the plasmon lies under 5 eV.", "At 633 nm, by axis, ε is 4.8 + 10i along a, −4.1 + 17i along b and 4.8 + 14i along c. Depending on the polarisation, it reflects 36% along a, 56% along b and 43% along c, a contrast of 20 points.", "The absorption of a small sphere of it in water has no strong, clear peak between 0.5 and 5 eV, but rises to 112 μm² per μm³ by 5 eV. The sphere's plasmon needs ε₁ near −3.5 and a small ε₂.", "From 5.84 eV to 7.61 eV, ε₁ is negative for one polarisation and positive for another, and that is the widest of several such stretches. But to count as hyperbolic it has to be larger in size than ε₂ in both, and no such range is 0.05 eV wide. Within that stretch it comes nearest at 7.22 eV, where ε is 0.11 + 2.9i along a, 0.41 + 1.4i along b and −0.58 + 2.0i along c."]}, "run_times": {"this_property": ["r²SCAN single point with independent-particle optics (8 atoms, 288 k-points, 96 empty bands): 86 min on 4 vCPUs (AMD EPYC)."]}}